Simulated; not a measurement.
{"material": "amorphous SiO₂/largely crystalline HfO₂ with an oxide layer of 50% Mg and 50% Nb, at 10.9×10¹⁴ cations/cm²", "family": "thinner and thicker dipole layers between amorphous silica and largely crystalline hafnia", "design": {"dopant": "Mg", "codopant": "Nb", "share": 50, "cations": 12}, "added_cations_1e14_per_cm2": {"Mg": 5.44, "Nb": 5.44}, "method": "Learned potentials made this structure. NEP89 quenched the two films, and PET-MAD relaxed them, and then, with every mass set to 25 u, melted the middle of the stack at 5000 K, held it at 3200 K for 4.5 ps, cooled it to 1400 K in 9 ps and then to 100 K, and relaxed it. r²SCAN at 500 eV (PAW, Γ point, dipole correction) then relaxed it for up to 12 steps, towards 0.12 eV/Å. Atoms tagged 0 stayed where the potentials put them, and those tagged 2 moved as one body. The undoped stacks' and crystalline oxides' values were calculated beforehand in the DFT code, with the same PAW files. A threshold shift is the vacuum step of a blank, which is the same stack with a layer of HfO₂, less this stack's. The blank's layer has as many cations as this one. What HSE06 adds to the blank is taken from a blank with eight. No cell was tested for whether bonds still join the silica to the hafnia.", "check_against_measurements": "At this dose the method failed its check. With La, Al and Y, mean shifts from the blank were 0.37 V off, where predicting no shift gives 0.29, though the three came out in the measured order. From the stack with no layer, which wasn't the check's zero, they were 0.20 V off. The measured values were interpolated or scaled from other doses, and the other elements and quantities are unchecked at this one. Measured with Mg alone, in other stacks: −0.2 V (Ritzenthaler et al., ICICDT 2015) and −0.5 V (Sato et al., VLSI Symposium 2008), both at unknown doses. No measured shift was compared for Nb.", "limits": "There is no silicon channel, gate metal or fixed charge, and the layer was put at the interface by hand. The potentials have no explicit long-range electrostatics. PET-MAD's energies favour large dipoles more than r²SCAN's do, so it probably exaggerates differences between layers. The slab's free faces can set its gap. The melt's height is fixed by an assumed volume for each oxide, which the added thickness mostly repeats.", "note": "This is one small glass. Its step scatters from glass to glass by 0.6 to 1.2 V, depending on the layer, so only the mean of many is a prediction. A state's shares are as the DFT code divides it among the atoms, and another division would give other shares.", "zero_of_the_shifts": "The blank only adds HfO₂ to HfO₂, which should shift nothing, yet its vacuum step lies 0.41 ± 0.05 V from that of the stack with no layer, for an unknown cause. So the zero of these shifts is unsure by about that much, and those from the blank were mostly more negative than the measured ones. This layer's mean shift is negative from the blank and positive from the stack with no layer, so the calculation doesn't show which way it moves a threshold.", "threshold_shift_of_all_cells_V": {"mean": -0.16, "standard_error": 0.075, "cells": 128, "mean_from_the_stack_with_no_layer": 0.25}, "r2SCAN": {"vacuum_step_hafnia_less_silica_eV": 0.053, "slab_gap_eV": 3.432, "highest_filled_state_shares": {"O": 0.95, "Si": 0.0, "Hf": 0.05, "Nb": 0.0, "Mg": 0.0}, "lowest_empty_state_shares": {"O": 0.36, "Si": 0.02, "Hf": 0.04, "Nb": 0.58, "Mg": 0.01}, "threshold_shift_V": -1.451, "largest_force_left_eV_per_angstrom": 0.116, "dopants": {"Mg": {"effective_coordination_number": 4.36, "oxygen_bond_angstrom": 2.032, "share_of_its_oxygens_on_Si": 0.08, "share_of_its_oxygens_on_Hf": 0.56}, "Nb": {"effective_coordination_number": 4.07, "oxygen_bond_angstrom": 1.885, "share_of_its_oxygens_on_Si": 0.15, "share_of_its_oxygens_on_Hf": 0.5}}, "Si_O_Si_bridges": 45, "oxygens_on_one_Si": 6, "O_O_bonds": 0}, "structure_from_the_learned_potentials": {"cell_angstrom": [10.5, 10.5, 30.0], "elements": "O Si O O O Si Si Si Si O O Si O O Si O O Si O O O Si O O O O O Si Si Si O O O O O Si O Si O Si O O O Si Si O O O Si Si O O Si O Si O O O O O O Si O O Si O O O O O O Si Hf O O Hf O Hf O Hf O O Hf O Hf O O O O O Hf Hf Hf O O Hf O O O Hf O Hf O Hf O O O O Hf Hf Hf Hf O Hf O O O Hf O O O O O Hf O Hf O O O O Hf O O O O Hf O O O O O Hf O O O Nb Nb O O O Nb O Nb O Mg O Nb O O O O Mg Mg O Nb O Mg O O O O O Mg O Mg O O", "tags": "000101101000011110101101111000110100010111000001100111101000011001010111222211211122221111112221221122221111221112222112212122111112211121222211111111111111111111111111111111111", "positions_angstrom": [[9.705, 2.914, 5.214], [5.353, 4.503, 6.625], [2.316, 9.972, 5.739], [6.203, 3.511, 10.476], [0.91, 6.389, 7.555], [9.246, 6.233, 12.023], [5.074, 9.021, 13.721], [0.956, 6.766, 5.956], [1.583, 7.29, 11.493], [6.154, 0.969, 7.821], [7.594, 1.298, 5.652], [10.492, 2.656, 8.365], [0.578, 3.699, 7.269], [7.302, 8.636, 10.112], [4.82, 2.713, 10.812], [1.55, 7.359, 9.89], [2.623, 10.177, 9.936], [9.18, 1.547, 5.991], [5.367, 10.171, 10.014], [6.654, 5.392, 6.246], [1.175, 3.813, 11.703], [3.834, 1.257, 13.227], [1.204, 1.643, 8.742], [4.583, 0.046, 13.981], [8.593, 6.795, 13.378], [4.917, 1.778, 12.121], [7.322, 2.49, 13.894], [7.882, 5.614, 7.251], [3.874, 9.891, 6.276], [2.011, 6.292, 8.74], [0.281, 6.716, 12.171], [6.347, 6.183, 9.907], [5.508, 2.968, 6.108], [2.699, 6.088, 11.846], [10.183, 0.298, 5.641], [0.75, 9.684, 6.204], [4.953, 0.424, 5.573], [7.618, 7.17, 9.566], [9.308, 1.839, 7.589], [2.413, 4.606, 11.084], [0.42, 10.397, 10.62], [3.786, 3.86, 11.287], [0.666, 5.363, 5.132], [6.073, 1.426, 6.255], [3.725, 6.947, 6.438], [9.153, 5.271, 6.407], [5.13, 4.514, 8.246], [2.148, 4.885, 9.51], [10.12, 3.447, 11.367], [10.303, 4.247, 5.948], [4.221, 5.457, 5.98], [9.969, 3.291, 9.758], [1.225, 0.071, 9.134], [7.283, 0.136, 11.844], [6.32, 4.658, 9.343], [3.804, 10.355, 7.84], [2.504, 0.75, 12.411], [2.442, 7.147, 5.502], [4.506, 8.368, 6.201], [0.769, 9.697, 7.838], [0.193, 8.203, 5.739], [6.371, 9.535, 11.065], [5.422, 8.77, 12.137], [7.91, 7.113, 7.902], [4.909, 0.551, 8.79], [1.97, 8.718, 12.135], [7.689, 4.542, 8.472], [4.342, 1.924, 9.494], [3.37, 6.848, 8.034], [3.454, 2.32, 14.366], [8.842, 6.705, 10.515], [1.88, 10.173, 11.395], [0.904, 6.538, 24.429], [0.896, 2.536, 22.861], [0.904, 5.061, 23.045], [4.402, 1.284, 24.441], [9.568, 1.334, 20.149], [0.851, 7.929, 20.727], [2.654, 5.388, 24.861], [0.896, 2.386, 20.618], [3.301, 6.162, 17.679], [1.243, 1.0, 17.54], [6.151, 3.947, 23.335], [6.154, 0.136, 24.868], [0.9, 1.281, 24.441], [7.9, 10.315, 23.047], [6.31, 1.263, 19.824], [2.445, 1.188, 20.166], [9.682, 6.581, 20.982], [2.472, 3.683, 21.096], [5.992, 5.022, 19.805], [2.608, 10.278, 18.575], [7.902, 6.537, 24.432], [4.399, 7.785, 22.854], [0.902, 10.316, 23.04], [7.411, 7.283, 17.759], [2.651, 2.578, 24.816], [7.897, 2.537, 22.856], [1.256, 6.18, 19.68], [7.509, 9.898, 16.097], [6.154, 7.827, 24.809], [7.901, 1.286, 24.44], [4.403, 10.312, 23.052], [2.652, 3.946, 23.34], [9.556, 3.778, 21.058], [9.703, 2.498, 16.103], [2.695, 8.581, 21.277], [3.587, 5.092, 14.812], [6.152, 9.199, 23.337], [9.651, 9.202, 23.326], [4.348, 7.792, 17.368], [2.742, 4.848, 19.061], [8.287, 8.51, 19.021], [4.403, 6.532, 24.436], [2.646, 7.83, 24.806], [9.644, 2.582, 24.817], [7.898, 7.787, 22.846], [9.905, 5.221, 19.561], [0.941, 9.266, 19.205], [9.653, 5.392, 24.859], [4.401, 5.061, 23.046], [0.762, 3.678, 18.999], [9.652, 7.832, 24.796], [4.604, 7.74, 20.744], [4.399, 2.533, 22.856], [2.651, 9.198, 23.332], [6.297, 6.373, 21.254], [5.697, 6.972, 18.826], [4.021, 5.798, 20.29], [6.214, 8.924, 21.21], [7.883, 7.616, 20.822], [9.653, 0.138, 24.857], [6.152, 5.386, 24.86], [9.63, 9.067, 21.217], [6.23, 3.638, 21.267], [7.861, 2.404, 20.619], [2.647, 0.135, 24.86], [7.982, 5.14, 15.429], [7.902, 5.064, 23.044], [0.904, 7.786, 22.843], [6.149, 2.578, 24.81], [9.65, 3.949, 23.34], [3.982, 8.841, 19.108], [6.476, 8.799, 14.511], [2.491, 3.693, 17.063], [5.779, 2.013, 18.161], [8.257, 1.243, 13.06], [9.697, 2.093, 12.148], [3.838, 8.089, 14.193], [5.87, 6.075, 13.376], [3.802, 3.619, 15.758], [2.979, 9.176, 16.809], [0.006, 0.775, 16.211], [9.175, 4.613, 11.945], [4.081, 2.44, 20.836], [4.584, 3.523, 19.107], [10.018, 6.283, 15.606], [5.861, 6.69, 16.219], [6.951, 1.28, 16.756], [1.01, 0.041, 14.889], [0.732, 7.569, 15.307], [7.655, 3.139, 15.794], [9.576, 10.009, 19.299], [5.543, 3.432, 16.472], [6.994, 6.575, 14.685], [9.995, 5.665, 17.452], [3.972, 6.3, 13.42], [8.362, 7.765, 15.996], [4.25, 1.074, 17.933], [9.242, 10.186, 17.149], [8.722, 0.214, 14.511], [7.333, 3.419, 18.922], [2.126, 8.92, 15.074], [6.242, 8.989, 17.266], [0.496, 3.825, 16.851], [0.373, 4.827, 15.052], [7.923, 5.904, 19.246]]}, "structure_after_r2SCAN": {"cell_angstrom": [10.5, 10.5, 30.0], "elements": "O Si O O O Si Si Si Si O O Si O O Si O O Si O O O Si O O O O O Si Si Si O O O O O Si O Si O Si O O O Si Si O O O Si Si O O Si O Si O O O O O O Si O O Si O O O O O O Si Hf O O Hf O Hf O Hf O O Hf O Hf O O O O O Hf Hf Hf O O Hf O O O Hf O Hf O Hf O O O O Hf Hf Hf Hf O Hf O O O Hf O O O O O Hf O Hf O O O O Hf O O O O Hf O O O O O Hf O O O Nb Nb O O O Nb O Nb O Mg O Nb O O O O Mg Mg O Nb O Mg O O O O O Mg O Mg O O", "tags": "000101101000011110101101111000110100010111000001100111101000011001010111222211211122221111112221221122221111221112222112212122111112211121222211111111111111111111111111111111111", "positions_angstrom": [[9.705, 2.914, 5.214], [5.353, 4.503, 6.625], [2.316, 9.972, 5.739], [6.208, 3.474, 10.47], [0.91, 6.389, 7.555], [9.277, 6.074, 11.913], [5.054, 8.725, 13.529], [0.956, 6.766, 5.956], [1.59, 7.226, 11.464], [6.154, 0.969, 7.821], [7.594, 1.298, 5.652], [10.492, 2.656, 8.365], [0.578, 3.699, 7.269], [7.402, 8.599, 10.066], [4.841, 2.662, 10.856], [1.557, 7.363, 9.867], [2.633, 10.162, 9.943], [9.18, 1.547, 5.991], [5.406, 10.104, 9.937], [6.654, 5.392, 6.246], [1.206, 3.659, 11.627], [3.908, 1.108, 13.287], [1.204, 1.643, 8.742], [4.638, -0.239, 13.834], [8.582, 6.586, 13.254], [4.93, 1.714, 12.142], [7.33, 2.153, 13.861], [7.882, 5.614, 7.251], [3.874, 9.891, 6.276], [2.011, 6.292, 8.74], [0.283, 6.612, 12.088], [6.341, 6.164, 9.9], [5.508, 2.968, 6.108], [2.676, 5.999, 11.76], [10.183, 0.298, 5.641], [0.75, 9.684, 6.204], [4.953, 0.424, 5.573], [7.634, 7.117, 9.548], [9.308, 1.839, 7.589], [2.397, 4.519, 11.017], [0.434, 10.368, 10.625], [3.798, 3.831, 11.253], [0.666, 5.363, 5.132], [6.073, 1.426, 6.255], [3.725, 6.947, 6.438], [9.153, 5.271, 6.407], [5.13, 4.514, 8.246], [2.124, 4.852, 9.454], [10.14, 3.277, 11.372], [10.303, 4.247, 5.948], [4.221, 5.457, 5.98], [9.933, 3.221, 9.757], [1.234, 0.066, 9.148], [7.267, 0.021, 11.802], [6.318, 4.632, 9.352], [3.804, 10.355, 7.84], [2.545, 0.676, 12.443], [2.442, 7.147, 5.502], [4.506, 8.368, 6.201], [0.769, 9.697, 7.838], [0.193, 8.203, 5.739], [6.389, 9.438, 10.984], [5.432, 8.562, 11.943], [7.91, 7.113, 7.902], [4.909, 0.551, 8.79], [1.945, 8.652, 12.118], [7.689, 4.542, 8.472], [4.349, 1.894, 9.521], [3.37, 6.848, 8.034], [3.63, 2.095, 14.494], [8.868, 6.557, 10.422], [1.894, 10.134, 11.415], [0.842, 5.75, 24.148], [0.834, 1.748, 22.579], [0.842, 4.273, 22.764], [4.34, 0.496, 24.16], [9.508, 0.558, 19.907], [0.793, 7.155, 20.449], [2.591, 4.599, 24.58], [0.774, 1.598, 20.363], [3.578, 5.159, 17.291], [1.15, 0.275, 17.36], [6.089, 3.159, 23.054], [6.092, -0.652, 24.586], [0.838, 0.493, 24.159], [7.838, 9.526, 22.765], [6.237, 0.53, 19.56], [2.345, 0.397, 19.945], [9.631, 5.808, 20.706], [2.41, 2.919, 20.784], [5.922, 4.267, 19.522], [2.515, 9.518, 18.338], [7.84, 5.749, 24.15], [4.336, 6.997, 22.572], [0.84, 9.528, 22.758], [7.371, 6.532, 17.493], [2.588, 1.79, 24.534], [7.835, 1.749, 22.574], [1.22, 5.426, 19.362], [7.431, 9.288, 15.936], [6.092, 7.039, 24.527], [7.839, 0.498, 24.158], [4.341, 9.524, 22.771], [2.59, 3.157, 23.058], [9.493, 3.009, 20.802], [9.622, 1.928, 15.936], [2.629, 7.822, 20.993], [3.477, 4.786, 14.572], [6.09, 8.411, 23.055], [9.589, 8.414, 23.044], [4.335, 7.096, 17.111], [2.645, 4.005, 18.891], [8.215, 7.758, 18.742], [4.34, 5.744, 24.155], [2.584, 7.042, 24.525], [9.582, 1.793, 24.536], [7.836, 6.999, 22.565], [9.83, 4.461, 19.306], [0.864, 8.474, 18.919], [9.591, 4.604, 24.578], [4.339, 4.273, 22.764], [0.659, 2.918, 18.763], [9.59, 7.044, 24.515], [4.54, 6.978, 20.484], [4.336, 1.745, 22.575], [2.588, 8.41, 23.05], [6.23, 5.602, 20.969], [5.673, 6.253, 18.549], [3.956, 5.068, 19.98], [6.16, 8.153, 20.919], [7.812, 6.853, 20.549], [9.591, -0.651, 24.576], [6.09, 4.598, 24.578], [9.566, 8.283, 20.929], [6.206, 2.9, 20.98], [7.786, 1.65, 20.346], [2.585, -0.653, 24.579], [7.958, 4.688, 15.227], [7.839, 4.276, 22.762], [0.842, 6.998, 22.561], [6.087, 1.79, 24.529], [9.588, 3.161, 23.059], [3.89, 8.05, 18.845], [6.433, 8.335, 14.3], [2.349, 3.044, 16.878], [5.644, 1.304, 17.916], [8.328, 0.967, 13.053], [9.738, 1.924, 12.146], [3.831, 7.754, 13.92], [5.914, 5.617, 13.051], [3.819, 3.585, 15.847], [2.92, 8.43, 16.571], [-0.099, 0.187, 16.027], [9.21, 4.464, 11.911], [3.979, 1.578, 20.585], [4.481, 2.726, 18.912], [9.984, 5.764, 15.412], [5.787, 6.098, 15.878], [6.82, 0.663, 16.492], [0.921, -0.49, 14.683], [0.721, 7.027, 15.127], [7.551, 2.658, 15.802], [9.514, 9.243, 19.049], [5.563, 2.985, 16.46], [6.986, 6.105, 14.405], [9.945, 5.052, 17.222], [4.04, 5.94, 13.225], [8.318, 7.236, 15.803], [4.158, 0.302, 17.718], [9.153, 9.594, 16.988], [8.67, -0.244, 14.402], [7.317, 2.668, 18.643], [2.069, 8.417, 14.829], [6.138, 8.302, 17.035], [0.428, 3.251, 16.548], [0.272, 4.301, 14.783], [7.859, 5.14, 18.964]]}, "run_times": ["melt and quench of 2 cells with the learned potential PET-MAD, 64 runs (177 atoms): 2,523 to 6,088 s each on 4 vCPUs (AMD EPYC, Intel Xeon).", "r²SCAN relaxation, 128 runs (177 atoms): 108 to 919 s each on 16 vCPUs (AMD EPYC, Intel Xeon).", "HSE06 single point, 4 runs (177 atoms): 481 to 632 s each on 16 vCPUs (AMD EPYC)."]}